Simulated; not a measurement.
{"formula": "MnPt4Al3", "space_group": "R-3m", "property": "orbital make-up of the electronic states", "method": {"name": "r²SCAN, with Löwdin's projections of the states", "program": "our DFT code", "known_error": "In our tests on 61 crystals, our DFT code and VASP agreed within 0.05 eV on a centre and 1 point on a share nine times in ten, but another choice of orbitals often changes a share by 10 to 60% of itself, and typically moves a centre by 0.1 eV, or by 0.3 for an early metal's d and 0.7 for a metal's p."}, "notes": ["Our DFT code projects the states on free atoms' orbitals, made orthogonal by Löwdin's method, and our own script averages over energy, so counts and shares are approximate.", "A shell's centre is the mean energy of the middle 80% of its filled states, over all its element's atoms, and its marks are the means around their 10% and 90% points. Its count includes its share of the bonds, so a formally empty shell has one too.", "Energies are from the Fermi level, and states are counted down to −12 eV, or −17 for Al 3p. A shell may have gaps between its marks, so its centre is a mean and needn't be a level. Weight in a distant band can pull a mark far out, and the centre too.", "Densities of states are of both spins, and are converged to about 5%, except beside narrow peaks and in dips. Those at the Fermi level are averaged over about 0.1 eV, so beside a steep edge they take in its tail.", "The rest of the states lies in shells that aren't named, such as most elements' outer s, or in no orbital, as between the atoms. Most metals' empty p shells aren't projected on, so their neighbours' counts and shares take in part of that weight.", "These states are calculated without spin–orbit coupling, which would split Pt 5d.", "The remaining notes are on the crystal's structure and ground state.", "r²SCAN can give a metal moments that are too large, or that the real one lacks, and can choose the wrong order."], "caution": "The crystal's structure or ground state is in some doubt; see the notes after the results.", "values": {"filled_shells": {"Mn 3d": {"electrons_per_atom": 5.5, "centre_eV": -3.45, "lower_mark_eV": -5.5, "upper_mark_eV": -1.7}, "Pt 5d": {"electrons_per_atom": 9.1, "centre_eV": -4.18, "lower_mark_eV": -6.4, "upper_mark_eV": -2.0}, "Al 3p": {"electrons_per_atom": 2.3, "centre_eV": -4.93, "lower_mark_eV": -8.6, "upper_mark_eV": -1.0}}, "states_at_the_fermi_level_per_eV_per_atom": 0.28, "mean_states_per_eV_per_atom_in_ranges_from_the_fermi_level": {"−1.5 to 0 eV": 0.36, "−0.3 to 0 eV": 0.33, "0 to 0.3 eV": 0.27, "0 to 1.5 eV": 0.35}, "shares_at_the_fermi_level_percent": {"Pt 5d": 38, "Al 3p": 28, "Mn 3d": 12, "the rest": 22}, "states_at_the_fermi_level_per_eV_per_atom_of_its_element": {"Mn 3d": 0.26, "Pt 5d": 0.22, "Al 3p": 0.21}}, "structure": {"cell": {"a": 4.327, "c": 21.642}, "sites": [["Mn", "3a", 0, 0, 0], ["Pt", "6c", 0, 0, 0.1292], ["Pt", "6c", 0, 0, 0.3849], ["Al", "3b", 0, 0, 0.5], ["Al", "6c", 0, 0, 0.2548]], "relaxed_in": "r²SCAN", "starting_structure": "a calculated one from the Alexandria database"}, "ground_state": {"method": "r²SCAN", "program": "our DFT code", "energy_above_hull_meV_per_atom": 81, "magnetic_order": "ferromagnetic", "kind_of_order_is_decided_in_this_method": false}, "notes_on_the_results": {"notes": ["Within 1.5 eV of the Fermi level the density of states, per eV and atom and averaged over about 0.1 eV, is highest (0.59) at −0.70 eV. It stays above half of that from −0.97 to −0.03 eV. Within 1.5 eV of the Fermi level it is lowest (0.16) at −1.25 eV.", "The remaining notes are on the crystal's structure and ground state.", "The magnetic order is undecided, since the lowest states are too close to rank with confidence.", "A non-collinear magnetic order, of which none was calculated, is likely to be lower."]}, "run_times": {"this_property": ["Our DFT code, r²SCAN single point with density of states, 2 runs (8 atoms, 18×18×18 k-mesh for the density of states, spin-polarised): 37 s (10×10×10 k-mesh) and 84 s (15×15×15 k-mesh) on 16 vCPUs (AMD EPYC)."]}}